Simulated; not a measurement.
{"formula": "FeSiO3", "space_group": "C2/c", "property": "magnetic ordering temperature, exchange couplings and magnons", "method": {"name": "r²SCAN+U (U = 2.5 eV on Fe) fit to collinear orders' energies, with a classical Monte Carlo", "program": "The DFT code and UppASD 6.0.2", "known_error": "On oxides and fluorides with a U it was mostly too low, and came within a quarter of the measured ordering temperature for 7 of 9 in our first test but only 1 of 11 in a second, where it gave 0.1 to 2 times the measured one, and it was far too high for a ferromagnetic iodide."}, "notes": ["The couplings are from the energies of collinear orders, with the relaxed crystal held. 26 runs were made, in cells of up to 40 atoms. The k-meshes have 24 to 45 points.", "The magnons are from linear spin-wave theory without anisotropy.", "The Curie–Weiss temperature is much rougher than an ordering temperature, and can have the wrong sign where couplings compete.", "A coupling's neighbours are the number of such pairs that an atom of its first site has, on average.", "With the same couplings, quantum spins S would have mean-field and Curie–Weiss temperatures (S + 1)/S times as large as these classical ones.", "With a U the couplings and magnons may still be too strong. Classical spins order too low, which can hide that in the temperature.", "An element's sites are numbered as they come in the structure.", "The remaining notes are on the crystal's structure and ground state.", "The measured crystal that matches it was made under high pressure, and may be only metastable at normal pressure.", "In our tests on oxides, the gap in r²SCAN with a U missed measured ones by 0.5 eV on average, and was about as often too wide as too narrow.", "r²SCAN+U can choose the wrong magnetic order, or give one to a crystal that really has none."], "structure": {"cell": {"a": 9.731, "b": 9.162, "c": 5.286, "beta": 108.65}, "sites": [["Fe", "4e", 0, 0.0966, 0.25], ["Fe", "4e", 0, 0.7452, 0.25], ["Si", "8f", 0.1994, 0.4144, 0.2378], ["O", "8f", 0.1246, 0.0865, 0.6599], ["O", "8f", 0.1206, 0.2614, 0.1306], ["O", "8f", 0.1449, 0.4718, 0.4837]], "relaxed_in": "r²SCAN+U (U = 2.5 eV on Fe)", "starting_structure": "a measured one from the Crystallography Open Database"}, "values": {"neel_temperature_K": 25, "mean_field_temperature_K": 46, "curie_weiss_temperature_K": 32, "model_keeps_the_order": true, "magnon_bandwidth_meV": 11, "fastest_magnon_speed_km_per_s": 0.65, "slowest_magnon_speed_km_per_s": 0.46, "mean_spins_with_what_they_induce_μB": {"Fe1": 4.0, "Fe2": 4.0}, "chief_couplings": [{"pair": "Fe1–Fe2", "distance_Å": 3.01, "neighbours": 2, "spins": "parallel", "J_meV": 2.42}, {"pair": "Fe1–Fe2", "distance_Å": 3.22, "neighbours": 1, "spins": "parallel", "J_meV": 1.79}, {"pair": "Fe1–Fe2", "distance_Å": 5.68, "neighbours": 2, "spins": "opposed", "J_meV": -0.31}, {"pair": "Fe1–Fe2", "distance_Å": 5.94, "neighbours": 1, "spins": "parallel", "J_meV": -0.04}, {"pair": "Fe1–Fe2", "distance_Å": 6.08, "neighbours": 2, "spins": "opposed", "J_meV": -0.03}, {"pair": "Fe1–Fe2", "distance_Å": 6.19, "neighbours": 2, "spins": "parallel", "J_meV": -0.03}, {"pair": "Fe1–Fe1", "distance_Å": 3.18, "neighbours": 2, "spins": "parallel", "J_meV": 3.19}, {"pair": "Fe1–Fe1", "distance_Å": 5.29, "neighbours": 2, "spins": "parallel", "J_meV": 0.1}, {"pair": "Fe1–Fe1", "distance_Å": 5.51, "neighbours": 2, "spins": "opposed", "J_meV": -0.35}, {"pair": "Fe1–Fe1", "distance_Å": 6.68, "neighbours": 4, "spins": "opposed", "J_meV": -0.07}, {"pair": "Fe2–Fe2", "distance_Å": 4.74, "neighbours": 2, "spins": "opposed", "J_meV": -0.14}, {"pair": "Fe2–Fe2", "distance_Å": 5.21, "neighbours": 2, "spins": "parallel", "J_meV": 0.08}, {"pair": "Fe2–Fe2", "distance_Å": 5.29, "neighbours": 2, "spins": "parallel", "J_meV": -0.27}, {"pair": "Fe2–Fe2", "distance_Å": 5.36, "neighbours": 2, "spins": "parallel", "J_meV": 0.04}, {"pair": "Fe2–Fe2", "distance_Å": 6.24, "neighbours": 2, "spins": "opposed", "J_meV": -0.07}]}, "measured": ["Measured on Fe2Si2O6 (orthoferrosilite, Pbca): Curie-Weiss temperature 27.4 K.", "Measured on Fe2Si2O6 (orthoferrosilite, orthorhombic pyroxene, Pbca): Curie-Weiss temperature 30 K.", "Measured on FeSiO3 (pyroxene): Néel temperature 40 K.", "Measured on FeSiO3 (pyroxene): Néel temperature 41 K (almost stoichiometric natural grains in lunar rock, magnetization vs temperature).", "Measured on FeSiO3 (ferrosilite, Pbca): Néel temperature -233 °C."], "ground_state": {"method": "r²SCAN+U", "program": "dft", "energy_above_hull_meV_per_atom": 3, "magnetic_order": "antiferromagnetic"}, "notes_on_the_results": {"notes": ["They are fitted to E = −Σ J e·e over pairs of unit vectors, so a positive J favours parallel spins. There are 16 couplings, out to 6.7 Å, which take in those of longer bonds. Of the couplings, 1 is too small to tell from none, and taken as none. The fit misses the energies by 0.01 meV per spin, where those energies span 9.3 meV per spin.", "All of one atom's couplings add up to: Fe1 +14.7, Fe2 +7.31 meV. In such a sum each counts as positive where it favours this order. In the model, parallel spins lie 1.4 meV per spin above this order, with the structure held.", "In the model this order is stable against every small turn, so no spiral, canting or other order lies lower."]}, "run_times": {"this_property": ["r²SCAN+U single point, 20 runs (40 atoms, spin-polarised): from 16 s to 2.5 min (both of those: 24 k-points) on 16 vCPUs, summing to 13 min.", "r²SCAN+U single point, 6 runs (20 atoms, 45 k-points, spin-polarised): 33 to 96 s each on 4 vCPUs, summing to 5.2 min.", "UppASD, classical Heisenberg Monte Carlo temperature scan with the model's ground state and spin waves (8 spins and 80 couplings per cell, supercells of some thousands of spins): 17 s on 16 vCPUs (AMD EPYC).", "Together these used 3.9 vCPU-hours."]}}